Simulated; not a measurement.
{"material": "amorphous Hf₀.₉Al₀.₁O₁.₉₅ on Si", "family": "amorphous insulators on silicon, germanium and other cubic channels", "design": {"channel": "Si", "host": "Hf", "guest": "Al", "share": 0.1, "nitrogen": 0}, "what": "one periodic stack of amorphous Hf₀.₉Al₀.₁O₁.₉₅ and Si(001), with two interfaces", "formula": "Al4Hf34O90Si88", "method": "A stack is periodic, with two abrupt interfaces on Si(001), and has no native oxide, interlayer, hydrogen or fixed charge. The insulator has just enough extra anions to take the electrons of the faces' cut bonds. The insulator was melted and quenched between the faces by the learned potential PET-MAD, with every mass set to 25 u, under restraints that keep the channel whole, its back bonds free of anions, the anions apart and the film unpolarised. Then r²SCAN relaxed it for up to about eight steps at one k-point, with the channel's inner planes held, and lined up the two sides by the potentials at their atoms. The insulator's edges are medians over 6 cells of the glass alone, which PET-MAD quenched and r²SCAN relaxed. They are from PBE0 with 1/ε∞ of exact exchange, in one snapshot of PET-MAD's zero-point and 300 K vibrations. The channel's edges are HSE06's at r²SCAN's lattice, with the valence edge raised as spin–orbit coupling raises r²SCAN's. The code is our DFT code, but for the channel's lattice and spin–orbit shift and the glass's ε∞, which are VASP's.", "check_against_measurements": {"summary": "This method failed its check, against internal photoemission from one group on 12 channels and photoemission from seven groups on silicon. Between channels, a change in the insulator's conduction edge over the channel's valence edge was 0.68 eV off (root mean square), where 0.5 was allowed and predicting no change gives 0.70. A change of insulator was 0.69 eV off for electrons, against 0.64, and 0.87 for holes, against 0.92. Without silica, both were about twice as far off as predicting no change. Against internal photoemission, the conduction edges of insulators other than silica lay 0.5 eV too low on silicon, on average, and 0.5 eV too high on germanium. Barriers for holes were 0.7 eV too high on average, and Al₂O₃'s and HfO₂'s on silicon 0.9 to 2.3 eV too high. Nine of the alloy channels weren't compared, SiGe among them. The channel's gap, which the barrier for electrons subtracts, is unchecked, as are the density, the permittivity and the bonds.", "properties": {}}, "caveats": ["The potential feels no long-range field, and it sets where the ions near the interface end up, and so the interface's dipole. Melting eight pairs again in r²SCAN moved their mean barriers by up to 0.7 eV, and the standard errors leave that out.", "A stack has a gap if r²SCAN gives it over 0.3 eV at its one k-point. The others are averaged in, and the mean is unsound if they are the majority.", "By our own rule, a cell is partly crystallised if its cations' strongest Bragg peak is over half a perfect crystal's. Glassy ones have 0.15 to 0.4 of it, and some lie between.", "The hybrid's gaps of these glasses can miss those of real films by about 2 eV either way. Silica's is 9.9 eV against a measured 8.9 (Afanas'ev and Stesmans, 2000)."], "against_photoemission": "This very pair wasn't compared. In the check's HfO₂ on Si, the insulator's conduction edge over the channel's valence edge is 0.65 eV below the median of 3 series of measurements (whose values span 0.1 eV), and the barrier for holes is 1.12 eV above the median of 6 series of measurements (whose values span 0.6 eV). In the check's Hf₀.₉Si₀.₁O₂ on Si, the insulator's conduction edge over the channel's valence edge is 0.25 eV below one group's measured value, and the barrier for holes is 0.63 eV above one group's measured value. This design may miss by another amount.", "this_stack": {"electron_barrier_ev": 1.197, "hole_barrier_ev": 3.753, "r2scan_gap_at_one_k_point_ev": 1.112}, "mean_of_all_stacks": {"electron_barrier_ev": 1.176, "hole_barrier_ev": 3.774, "percent_with_a_gap": 100.0}, "partly_crystallised": false, "strongest_bragg_peak_of_the_cations": 0.483, "mean_atom_of_the_channel_faces": {"bonds_to_insulator_anions": 2.0, "bonds_to_insulator_cations": 0.0, "bonds_along_the_face": 0.0, "share_with_under_four_bonds": 0.0}, "largest_force_left_ev_angstrom": 0.061, "quench_ps": 13.8, "structure_from_learned_potential": {"lattice_angstrom": [[10.88, 0.0, 0.0], [0.0, 10.88, 0.0], [0.0, 0.0, 29.866]], "sites_fractional": [["Si", 0.0146, 0.0385, 0.4593], ["Si", 0.2438, 0.2263, 0.4611], ["Si", 0.0199, 0.5283, 0.4547], ["Si", 0.2206, 0.7406, 0.4672], ["Si", 0.5231, 0.0196, 0.4569], ["Si", 0.7303, 0.2255, 0.4555], ["Si", 0.5234, 0.5352, 0.4642], ["Si", 0.7403, 0.73, 0.4496], ["Si", 0.1338, 0.376, 0.4154], ["Si", 0.3778, 0.1238, 0.4113], ["Si", 0.1203, 0.8811, 0.4168], ["Si", 0.3732, 0.6357, 0.4183], ["Si", 0.6196, 0.3795, 0.4159], ["Si", 0.876, 0.1306, 0.408], ["Si", 0.6273, 0.8779, 0.4101], ["Si", 0.8799, 0.623, 0.4056], ["Si", 0.0051, 0.2578, 0.3655], ["Si", 0.2495, 0.9976, 0.3669], ["Si", 0.004, 0.7568, 0.365], ["Si", 0.2552, 0.5035, 0.3683], ["Si", 0.5001, 0.2539, 0.3663], ["Si", 0.7531, 0.0004, 0.364], ["Si", 0.4968, 0.7519, 0.3667], ["Si", 0.7475, 0.4948, 0.3652], ["Si", 0.125, 0.125, 0.3187], ["Si", 0.375, 0.375, 0.3187], ["Si", 0.125, 0.625, 0.3187], ["Si", 0.375, 0.875, 0.3187], ["Si", 0.625, 0.125, 0.3187], ["Si", 0.875, 0.375, 0.3187], ["Si", 0.625, 0.625, 0.3187], ["Si", 0.875, 0.875, 0.3187], ["Si", 0.0, 0.0, 0.2732], ["Si", 0.25, 0.25, 0.2732], ["Si", 0.0, 0.5, 0.2732], ["Si", 0.25, 0.75, 0.2732], ["Si", 0.5, 0.0, 0.2732], ["Si", 0.75, 0.25, 0.2732], ["Si", 0.5, 0.5, 0.2732], ["Si", 0.75, 0.75, 0.2732], ["Si", 0.125, 0.375, 0.2277], ["Si", 0.375, 0.125, 0.2277], ["Si", 0.125, 0.875, 0.2277], ["Si", 0.375, 0.625, 0.2277], ["Si", 0.625, 0.375, 0.2277], ["Si", 0.875, 0.125, 0.2277], ["Si", 0.625, 0.875, 0.2277], ["Si", 0.875, 0.625, 0.2277], ["Si", 0.0, 0.25, 0.1821], ["Si", 0.25, 0.0, 0.1821], ["Si", 0.0, 0.75, 0.1821], ["Si", 0.25, 0.5, 0.1821], ["Si", 0.5, 0.25, 0.1821], ["Si", 0.75, 0.0, 0.1821], ["Si", 0.5, 0.75, 0.1821], ["Si", 0.75, 0.5, 0.1821], ["Si", 0.125, 0.125, 0.1366], ["Si", 0.375, 0.375, 0.1366], ["Si", 0.125, 0.625, 0.1366], ["Si", 0.375, 0.875, 0.1366], ["Si", 0.625, 0.125, 0.1366], ["Si", 0.875, 0.375, 0.1366], ["Si", 0.625, 0.625, 0.1366], ["Si", 0.875, 0.875, 0.1366], ["Si", 0.0043, 0.9953, 0.093], ["Si", 0.2549, 0.243, 0.0907], ["Si", 0.9995, 0.4998, 0.09], ["Si", 0.2503, 0.7481, 0.0893], ["Si", 0.5017, 0.9984, 0.0888], ["Si", 0.7517, 0.2485, 0.0924], ["Si", 0.4935, 0.5052, 0.092], ["Si", 0.7494, 0.7511, 0.0902], ["Si", 0.1247, 0.3666, 0.0476], ["Si", 0.3779, 0.1184, 0.0411], ["Si", 0.1207, 0.8698, 0.0449], ["Si", 0.3724, 0.6251, 0.0417], ["Si", 0.6227, 0.3774, 0.0514], ["Si", 0.8809, 0.1212, 0.0501], ["Si", 0.6283, 0.8772, 0.0421], ["Si", 0.8731, 0.6249, 0.0442], ["Si", 0.0207, 0.2208, 0.0026], ["Si", 0.2233, 0.0091, 0.9984], ["Si", 0.973, 0.7712, 0.9981], ["Si", 0.267, 0.4653, 0.0024], ["Si", 0.4908, 0.2753, 0.0027], ["Si", 0.7789, 0.9916, 0.0006], ["Si", 0.525, 0.7275, 0.9979], ["Si", 0.725, 0.5118, 0.004], ["Hf", 0.1644, 0.1445, 0.8449], ["Hf", 0.1859, 0.1575, 0.7207], ["O", 0.7629, 0.4107, 0.7084], ["O", 0.5149, 0.3285, 0.5756], ["O", 0.0168, 0.7117, 0.951], ["O", 0.6408, 0.6766, 0.5743], ["O", 0.3871, 0.6863, 0.7285], ["O", 0.3651, 0.8771, 0.6767], ["O", 0.6246, 0.6154, 0.987], ["O", 0.3627, 0.1089, 0.5854], ["Hf", 0.0566, 0.5742, 0.7386], ["Hf", 0.4379, 0.1759, 0.9046], ["O", 0.3268, 0.459, 0.8619], ["Hf", 0.2597, 0.6307, 0.8304], ["O", 0.9079, 0.6777, 0.7651], ["O", 0.5324, 0.4575, 0.7142], ["Hf", 0.1808, 0.4109, 0.8957], ["O", 0.0597, 0.3123, 0.8556], ["O", 0.8047, 0.2615, 0.5003], ["O", 0.3679, 0.0692, 0.7306], ["O", 0.134, 0.1263, 0.4722], ["Al", 0.3737, 0.2594, 0.5611], ["O", 0.8858, 0.9366, 0.7675], ["O", 0.5151, 0.2525, 0.8528], ["O", 0.8119, 0.236, 0.7763], ["O", 0.481, 0.5134, 0.5159], ["O", 0.6577, 0.6698, 0.7446], ["Hf", 0.1407, 0.1367, 0.6012], ["O", 0.3531, 0.0723, 0.8467], ["O", 0.703, 0.8958, 0.6773], ["O", 0.2414, 0.7894, 0.5201], ["Hf", 0.8751, 0.1517, 0.5485], ["O", 0.8163, 0.6712, 0.6659], ["O", 0.0743, 0.2614, 0.6576], ["O", 0.2339, 0.2041, 0.788], ["O", 0.2559, 0.943, 0.9512], ["O", 0.8728, 0.5267, 0.8467], ["Hf", 0.4272, 0.1531, 0.7894], ["O", 0.2035, 0.5201, 0.7774], ["O", 0.7648, 0.4277, 0.962], ["O", 0.4757, 0.0059, 0.913], ["Hf", 0.5978, 0.6903, 0.8973], ["O", 0.9644, 0.4219, 0.763], ["O", 0.2301, 0.5624, 0.69], ["O", 0.1195, 0.6304, 0.4738], ["O", 0.7954, 0.2756, 0.8742], ["Hf", 0.3805, 0.9304, 0.5597], ["O", 0.94, 0.0221, 0.5061], ["O", 0.7503, 0.0832, 0.9591], ["Hf", 0.9588, 0.4224, 0.5607], ["O", 0.9976, 0.0865, 0.82], ["O", 0.5558, 0.2463, 0.953], ["O", 0.9661, 0.0679, 0.6028], ["Hf", 0.671, 0.5603, 0.6826], ["O", 0.8753, 0.8822, 0.9863], ["O", 0.4634, 0.9622, 0.5028], ["O", 0.3158, 0.2605, 0.507], ["O", 0.5162, 0.968, 0.6105], ["Hf", 0.7767, 0.2577, 0.9376], ["Hf", 0.3569, 0.4853, 0.7372], ["Al", 0.1442, 0.8074, 0.5697], ["O", 0.0904, 0.4994, 0.6], ["O", 0.8277, 0.3222, 0.588], ["Al", 0.5154, 0.7152, 0.7738], ["O", 0.0102, 0.4811, 0.6805], ["O", 0.1163, 0.5779, 0.8711], ["O", 0.9413, 0.9423, 0.6786], ["Hf", 0.8155, 0.7316, 0.5561], ["O", 0.5901, 0.1492, 0.7632], ["O", 0.6438, 0.4604, 0.6263], ["Hf", 0.9246, 0.314, 0.7002], ["O", 0.4476, 0.3388, 0.7776], ["O", 0.3787, 0.3692, 0.9888], ["O", 0.7986, 0.1948, 0.67], ["O", 0.6283, 0.7124, 0.8286], ["O", 0.8719, 0.5738, 0.5869], ["O", 0.8137, 0.7789, 0.4933], ["O", 0.5401, 0.1979, 0.6634], ["Hf", 0.5062, 0.4342, 0.8385], ["Hf", 0.7629, 0.6142, 0.7993], ["O", 0.195, 0.4836, 0.9553], ["O", 0.7225, 0.1151, 0.587], ["Hf", 0.5154, 0.5277, 0.5816], ["Hf", 0.8605, 0.8134, 0.7112], ["Hf", 0.0478, 0.8958, 0.8063], ["O", 0.1818, 0.7629, 0.7892], ["O", 0.4947, 0.7692, 0.9466], ["Hf", 0.3429, 0.6929, 0.6531], ["O", 0.1577, 0.9788, 0.7541], ["O", 0.0403, 0.2486, 0.5554], ["Hf", 0.6602, 0.2707, 0.6176], ["O", 0.7703, 0.6938, 0.9103], ["O", 0.162, 0.955, 0.8586], ["O", 0.9909, 0.7692, 0.5769], ["O", 0.2339, 0.0907, 0.6599], ["O", 0.9536, 0.7915, 0.8489], ["O", 0.9543, 0.2628, 0.9562], ["O", 0.255, 0.2319, 0.901], ["Hf", 0.3291, 0.9123, 0.8915], ["O", 0.6752, 0.4415, 0.7999], ["O", 0.5377, 0.6713, 0.6579], ["O", 0.4356, 0.5798, 0.7991], ["Hf", 0.3105, 0.8721, 0.7422], ["Hf", 0.0033, 0.6443, 0.6329], ["Hf", 0.9438, 0.6641, 0.8922], ["Hf", 0.419, 0.0635, 0.657], ["Hf", 0.1958, 0.411, 0.647], ["O", 0.1259, 0.1206, 0.9881], ["Hf", 0.8166, 0.0211, 0.641], ["O", 0.1949, 0.9599, 0.5764], ["O", 0.568, 0.5171, 0.8918], ["O", 0.4481, 0.8624, 0.7837], ["Hf", 0.6072, 0.8135, 0.6222], ["O", 0.3638, 0.522, 0.6199], ["O", 0.0041, 0.1703, 0.7335], ["Al", 0.9016, 0.0989, 0.7716], ["O", 0.2533, 0.2998, 0.5986], ["O", 0.3617, 0.7436, 0.8698], ["O", 0.6267, 0.1223, 0.4718], ["O", 0.031, 0.722, 0.6962], ["Hf", 0.8955, 0.3496, 0.8251], ["O", 0.6388, 0.6317, 0.4689], ["O", 0.1807, 0.7257, 0.6201], ["O", 0.4186, 0.7692, 0.5921], ["Hf", 0.6357, 0.3177, 0.7474], ["O", 0.2696, 0.3314, 0.7072], ["O", 0.7682, 0.8741, 0.5941], ["O", 0.9493, 0.4845, 0.4995]]}, "structure_after_r2scan": {"lattice_angstrom": [[10.88, 0.0, 0.0], [0.0, 10.88, 0.0], [0.0, 0.0, 29.866]], "sites_fractional": [["Si", 0.0135, 0.0372, 0.4561], ["Si", 0.2429, 0.2241, 0.4582], ["Si", 0.0193, 0.525, 0.4525], ["Si", 0.218, 0.7383, 0.4644], ["Si", 0.5215, 0.0174, 0.4543], ["Si", 0.7278, 0.224, 0.4531], ["Si", 0.5228, 0.5343, 0.4617], ["Si", 0.7403, 0.7279, 0.4474], ["Si", 0.1339, 0.3748, 0.4142], ["Si", 0.3768, 0.1218, 0.4095], ["Si", 0.1182, 0.8793, 0.4155], ["Si", 0.3723, 0.6356, 0.4175], ["Si", 0.6177, 0.3785, 0.4151], ["Si", 0.8747, 0.1309, 0.4066], ["Si", 0.6275, 0.8763, 0.4091], ["Si", 0.8794, 0.6207, 0.4043], ["Si", 0.0048, 0.2572, 0.3646], ["Si", 0.2478, 0.9961, 0.3658], ["Si", 0.0033, 0.755, 0.3641], ["Si", 0.2546, 0.5035, 0.3674], ["Si", 0.4999, 0.2526, 0.3654], ["Si", 0.7525, 0.9999, 0.3632], ["Si", 0.4968, 0.751, 0.3658], ["Si", 0.7459, 0.4933, 0.3644], ["Si", 0.125, 0.125, 0.3187], ["Si", 0.375, 0.375, 0.3187], ["Si", 0.125, 0.625, 0.3187], ["Si", 0.375, 0.875, 0.3187], ["Si", 0.625, 0.125, 0.3187], ["Si", 0.875, 0.375, 0.3187], ["Si", 0.625, 0.625, 0.3187], ["Si", 0.875, 0.875, 0.3187], ["Si", 0.0, 0.0, 0.2732], ["Si", 0.25, 0.25, 0.2732], ["Si", 0.0, 0.5, 0.2732], ["Si", 0.25, 0.75, 0.2732], ["Si", 0.5, 0.0, 0.2732], ["Si", 0.75, 0.25, 0.2732], ["Si", 0.5, 0.5, 0.2732], ["Si", 0.75, 0.75, 0.2732], ["Si", 0.125, 0.375, 0.2277], ["Si", 0.375, 0.125, 0.2277], ["Si", 0.125, 0.875, 0.2277], ["Si", 0.375, 0.625, 0.2277], ["Si", 0.625, 0.375, 0.2277], ["Si", 0.875, 0.125, 0.2277], ["Si", 0.625, 0.875, 0.2277], ["Si", 0.875, 0.625, 0.2277], ["Si", 0.0, 0.25, 0.1821], ["Si", 0.25, 0.0, 0.1821], ["Si", 0.0, 0.75, 0.1821], ["Si", 0.25, 0.5, 0.1821], ["Si", 0.5, 0.25, 0.1821], ["Si", 0.75, 0.0, 0.1821], ["Si", 0.5, 0.75, 0.1821], ["Si", 0.75, 0.5, 0.1821], ["Si", 0.125, 0.125, 0.1366], ["Si", 0.375, 0.375, 0.1366], ["Si", 0.125, 0.625, 0.1366], ["Si", 0.375, 0.875, 0.1366], ["Si", 0.625, 0.125, 0.1366], ["Si", 0.875, 0.375, 0.1366], ["Si", 0.625, 0.625, 0.1366], ["Si", 0.875, 0.875, 0.1366], ["Si", 0.0043, 0.9954, 0.0924], ["Si", 0.2538, 0.2447, 0.0905], ["Si", 0.9984, 0.5007, 0.0894], ["Si", 0.2498, 0.7488, 0.0887], ["Si", 0.5012, 0.9982, 0.0883], ["Si", 0.7514, 0.2499, 0.0916], ["Si", 0.4944, 0.5046, 0.0915], ["Si", 0.7485, 0.7515, 0.0895], ["Si", 0.1238, 0.3678, 0.0465], ["Si", 0.3773, 0.1206, 0.0406], ["Si", 0.1205, 0.87, 0.0428], ["Si", 0.3726, 0.6245, 0.0407], ["Si", 0.6241, 0.3798, 0.0491], ["Si", 0.8804, 0.1222, 0.0492], ["Si", 0.6274, 0.8777, 0.0404], ["Si", 0.8714, 0.6256, 0.0425], ["Si", 0.0204, 0.2214, 0.0016], ["Si", 0.2234, 0.0133, 0.9976], ["Si", 0.9699, 0.7723, 0.9962], ["Si", 0.2676, 0.4651, 0.0012], ["Si", 0.4902, 0.277, 0.0015], ["Si", 0.7792, 0.9927, 0.9995], ["Si", 0.5223, 0.7286, 0.996], ["Si", 0.7228, 0.516, 0.0005], ["Hf", 0.1683, 0.1401, 0.8448], ["Hf", 0.1905, 0.1525, 0.7205], ["O", 0.7622, 0.4043, 0.7053], ["O", 0.5155, 0.3248, 0.5728], ["O", 0.0102, 0.7113, 0.9485], ["O", 0.6408, 0.6729, 0.5715], ["O", 0.386, 0.6827, 0.7256], ["O", 0.3622, 0.8743, 0.6738], ["O", 0.6246, 0.6206, 0.9801], ["O", 0.365, 0.1054, 0.5826], ["Hf", 0.0526, 0.5668, 0.7363], ["Hf", 0.4415, 0.1698, 0.9043], ["O", 0.3258, 0.4543, 0.8588], ["Hf", 0.2604, 0.6254, 0.8289], ["O", 0.9014, 0.6652, 0.7619], ["O", 0.5304, 0.4526, 0.7116], ["Hf", 0.1825, 0.4072, 0.895], ["O", 0.0627, 0.3076, 0.8544], ["O", 0.8013, 0.2581, 0.4986], ["O", 0.371, 0.0664, 0.7285], ["O", 0.133, 0.1244, 0.4691], ["Al", 0.3743, 0.2551, 0.5581], ["O", 0.8932, 0.9309, 0.7648], ["O", 0.5132, 0.2474, 0.8514], ["O", 0.8149, 0.2288, 0.7736], ["O", 0.4805, 0.5118, 0.5136], ["O", 0.6566, 0.664, 0.7434], ["Hf", 0.1373, 0.1354, 0.5991], ["O", 0.3545, 0.0646, 0.846], ["O", 0.7024, 0.8915, 0.6751], ["O", 0.2394, 0.7894, 0.5174], ["Hf", 0.8738, 0.1478, 0.5457], ["O", 0.8126, 0.6684, 0.6628], ["O", 0.0688, 0.2616, 0.6517], ["O", 0.2382, 0.1983, 0.7875], ["O", 0.2629, 0.953, 0.9495], ["O", 0.8773, 0.5185, 0.8433], ["Hf", 0.4307, 0.146, 0.789], ["O", 0.2026, 0.519, 0.775], ["O", 0.765, 0.4331, 0.9581], ["O", 0.4864, 0.0001, 0.9085], ["Hf", 0.5897, 0.6871, 0.8958], ["O", 0.9677, 0.411, 0.76], ["O", 0.2305, 0.5579, 0.6867], ["O", 0.1171, 0.6282, 0.4719], ["O", 0.7985, 0.2722, 0.8731], ["Hf", 0.3796, 0.9271, 0.5572], ["O", 0.939, 0.0202, 0.5032], ["O", 0.7504, 0.0848, 0.9578], ["Hf", 0.9584, 0.4186, 0.5585], ["O", 0.0038, 0.0846, 0.817], ["O", 0.5563, 0.2455, 0.9517], ["O", 0.9649, 0.063, 0.6001], ["Hf", 0.6701, 0.5555, 0.6811], ["O", 0.8739, 0.8836, 0.9829], ["O", 0.4613, 0.9594, 0.5004], ["O", 0.316, 0.2576, 0.504], ["O", 0.5154, 0.9627, 0.6086], ["Hf", 0.777, 0.2592, 0.9369], ["Hf", 0.3553, 0.4822, 0.7351], ["Al", 0.1422, 0.8063, 0.5674], ["O", 0.0903, 0.4959, 0.5978], ["O", 0.8265, 0.3193, 0.5854], ["Al", 0.5168, 0.7118, 0.7732], ["O", 0.0075, 0.4778, 0.6779], ["O", 0.118, 0.5738, 0.8693], ["O", 0.9404, 0.9334, 0.675], ["Hf", 0.8146, 0.7283, 0.5537], ["O", 0.592, 0.1441, 0.7617], ["O", 0.6437, 0.4578, 0.6241], ["Hf", 0.9255, 0.308, 0.6971], ["O", 0.4479, 0.3318, 0.7751], ["O", 0.3796, 0.3707, 0.9856], ["O", 0.7987, 0.1895, 0.6673], ["O", 0.6196, 0.7088, 0.8262], ["O", 0.8726, 0.5707, 0.5842], ["O", 0.8134, 0.7769, 0.4914], ["O", 0.5399, 0.1944, 0.6611], ["Hf", 0.5044, 0.4284, 0.8359], ["Hf", 0.7598, 0.6105, 0.8001], ["O", 0.1965, 0.485, 0.9535], ["O", 0.7208, 0.1116, 0.5847], ["Hf", 0.5152, 0.5248, 0.5792], ["Hf", 0.8593, 0.8082, 0.7093], ["Hf", 0.0542, 0.8931, 0.8055], ["O", 0.1868, 0.761, 0.7882], ["O", 0.4837, 0.7698, 0.9447], ["Hf", 0.3415, 0.6893, 0.6503], ["O", 0.1617, 0.9742, 0.7522], ["O", 0.0393, 0.2446, 0.5523], ["Hf", 0.6605, 0.268, 0.615], ["O", 0.7667, 0.6903, 0.9005], ["O", 0.1647, 0.9499, 0.8581], ["O", 0.9894, 0.7675, 0.5748], ["O", 0.2343, 0.0935, 0.6579], ["O", 0.9577, 0.7818, 0.8449], ["O", 0.954, 0.2668, 0.9552], ["O", 0.2607, 0.2308, 0.8992], ["Hf", 0.3362, 0.9064, 0.8916], ["O", 0.6742, 0.4377, 0.7974], ["O", 0.5369, 0.6654, 0.655], ["O", 0.4344, 0.5742, 0.7958], ["Hf", 0.3132, 0.8667, 0.7399], ["Hf", 0.0027, 0.6406, 0.6304], ["Hf", 0.9441, 0.6583, 0.8896], ["Hf", 0.4182, 0.0604, 0.6545], ["Hf", 0.1975, 0.4067, 0.6437], ["O", 0.1242, 0.1218, 0.9849], ["Hf", 0.8157, 0.0157, 0.6383], ["O", 0.1947, 0.9577, 0.5746], ["O", 0.5646, 0.5141, 0.8885], ["O", 0.4528, 0.8613, 0.78], ["Hf", 0.6072, 0.8083, 0.6202], ["O", 0.3624, 0.5182, 0.617], ["O", 0.0067, 0.1623, 0.7291], ["Al", 0.9062, 0.0934, 0.7689], ["O", 0.2538, 0.2968, 0.5951], ["O", 0.3688, 0.7384, 0.8665], ["O", 0.6245, 0.1204, 0.4691], ["O", 0.0288, 0.716, 0.6943], ["Hf", 0.8989, 0.3408, 0.8233], ["O", 0.6392, 0.6294, 0.4669], ["O", 0.1794, 0.7229, 0.6174], ["O", 0.4185, 0.7636, 0.5895], ["Hf", 0.6347, 0.3128, 0.7447], ["O", 0.2652, 0.3281, 0.7053], ["O", 0.766, 0.8712, 0.5912], ["O", 0.9487, 0.4787, 0.4973]]}, "definitions": "The barrier for holes is the channel's valence edge less the insulator's, and that for electrons is the insulator's conduction edge less the channel's. By our own rule, the glass's valence edge passes over one filled level for every 20 anions, which in oxides usually puts it 0.2 to 0.7 eV under the highest, and with nitrogen can put it further. Its conduction edge passes over up to as many empty levels that are spread over fewer than ten atoms.", "run_times": ["r²SCAN and HSE06 on the channel's crystal in our DFT code (8 atoms): 26 s on 16 vCPUs (Intel Xeon).", "melt, quench and vibrations of the glass with PET-MAD, 6 runs (103 atoms): 2,058 to 2,235 s each on 4 vCPUs (AMD EPYC).", "r²SCAN relaxation of the glass in our DFT code, 6 runs (103 atoms): 117 to 565 s each on 16 vCPUs (AMD EPYC, Intel Xeon).", "levels of the glass in our DFT code, once with HSE06 and twice with dielectric-dependent PBE0, 6 runs (103 atoms): 446 to 1,844 s each on 16 vCPUs (AMD EPYC, Intel Xeon).", "melt and quench of the insulator on the channel with PET-MAD, 10 runs (216 atoms): 785 to 1,199 s each on 16 vCPUs (AMD EPYC, Intel Xeon).", "r²SCAN relaxation of the stack in our DFT code, 10 runs (216 atoms): 155 to 498 s each on 16 vCPUs (AMD EPYC, Intel Xeon)."]}